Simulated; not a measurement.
{"formula": "CeIr2", "space_group": "Fd-3m", "property": "relaxed structure and ground state", "method": {"name": "vdW-DF2", "program": "VASP 6.6.1", "in_general": "The crystal is relaxed with density functional theory in VASP, a plane-wave PAW code, using vdW-DF2, a nonlocal van der Waals functional, with spin. DFT starts from a learned potential's guess (PET-MAD or PET-OMat) where that lies near the starting structure, and from the starting structure too where the guess goes far. A few collinear magnetic orders are tried wherever a moment survives, and the relaxation keeps the starting symmetry unless such an order lowers it. All this is at 0 K, for perfectly ordered crystals, without zero-point energy, spin–orbit coupling or a Hubbard U. VASP gives the energies, forces and stresses, and our own optimiser moves the atoms and the cell, with the stress corrected for the finite cutoff."}, "notes": ["Ce's 4f electrons are in the valence. Functionals often place such levels poorly, and we haven't tested vdW-DF2 on them."], "structure": {"origin_choice": 2, "cell": {"a": 7.862}, "sites": [["Ce", "8a", 0.125, 0.125, 0.125], ["Ir", "16d", 0.5, 0.5, 0.5]], "relaxed_in": "vdW-DF2", "starting_structure": "a calculated one from the Materials Project", "before_relaxation": {"space_group": "Fd-3m", "origin_choice": 2, "cell": {"a": 7.595}, "sites": [["Ce", "8a", 0.125, 0.125, 0.125], ["Ir", "16d", 0.5, 0.5, 0.5]]}}, "values": {"volume_Å3_per_atom": 20.25, "density_g_per_cm3": 14.34, "formation_energy_eV_per_atom": -0.88, "band_gap_eV": 0.0, "magnetic_order": "none"}, "notes_on_the_results": {"notes": ["Relaxed CeIr₂: space group Fd-3m, 6 atoms in the primitive cell, 20.25 Å³ per atom, 14.34 g/cm³", "Neighbours: Ce has 12 Ir at 3.26 Å and 4 Ce at 3.40 Å. Ir has 6 Ir at 2.78 Å and 6 Ce at 3.26 Å [icosahedron].", "Formation energy: −0.880 eV per atom, from fcc Ce (space group Fm-3m) and fcc Ir (space group Fm-3m).", "Magnetism: no moments. No lower state came from starting with parallel or opposed spins. The first, coarse run had moments, which died in the relaxation.", "Band gap (vdW-DF2): none, so it is a metal. The density of states at the Fermi level, averaged over about 0.1 eV, is 2.32 per eV per atom."]}, "run_times": {"this_calculation": ["VASP, vdW-DF2 single point, 8 runs: from 2.5 min (6 atoms, 6×6×6 k-mesh, light settings) to 24 min (12 atoms, 108 k-points, spin-polarised, light settings) on 16 vCPUs (AMD EPYC), summing to 84 min.", "The learned potential PET-OMat, finite-difference Hessian to precondition DFT's relaxation, 2 runs (6 atoms): 12 to 13 s each on 4 vCPUs (AMD EPYC).", "VASP, vdW-DF2 relaxation, 2 runs (6 atoms, 6×6×6 k-mesh, spin-polarised, 3 steps): 8.5 to 9.4 min each on 16 vCPUs (AMD EPYC).", "VASP, vdW-DF2 single point with band energies (6 atoms, 7×7×7 k-mesh, bands at 45 k-points): 3.1 min on 16 vCPUs (AMD EPYC).", "Together these used 28 vCPU-hours."]}}